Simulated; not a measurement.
{"formula": "Ni2Au3Zn4", "space_group": "C2/m", "property": "electric field gradients and quadrupole couplings", "method": {"name": "r²SCAN", "program": "our DFT code", "known_error": "These runs use's own PAW data, which differ from the ground state's."}, "notes": ["The gradients are for atoms at rest. Vzz is the tensor's principal value of largest size. A coupling is the size of eQVzz/h, for the isotope's tabulated quadrupole moment Q (Stone, IAEA, INDC(NDS)-0833, 2021). A site's number counts its element's sites in the structure's order.", "Spin–orbit coupling is left out, which can move the gradients at and beside Au. In our tests it moved some heavy elements' by next to nothing, and Bi's in Bi₂Se₃ by over half."], "caution": "Some of these results are doubtful; see the notes after them.", "structure": {"cell": {"a": 8.315, "b": 3.845, "c": 8.22, "beta": 104.39}, "sites": [["Ni", "4i", 0.336, 0, 0.7913], ["Au", "2a", 0, 0, 0], ["Au", "4i", 0.329, 0, 0.4211], ["Zn", "4i", 0.0055, 0, 0.3273], ["Zn", "4i", 0.3329, 0, 0.1066]], "relaxed_in": "r²SCAN", "starting_structure": "a calculated one from the Alexandria database"}, "values": {"sites": {"Ni": {"Vzz_1e21_V_per_m2": 2.5, "asymmetry": 0.21, "isotope": "61Ni", "quadrupole_coupling_size_MHz": 9.8, "highest_NQR_line_MHz": 4.94}, "Au1": {"Vzz_1e21_V_per_m2": 15.6, "asymmetry": 0.11, "Vzz_axis": "at 47° to its shortest bond (to Zn)", "isotope": "197Au", "quadrupole_coupling_size_MHz": 206, "highest_NQR_line_MHz": 103}, "Au2": {"Vzz_1e21_V_per_m2": -5.47, "asymmetry": 0.52, "Vzz_axis": "at 52° to its shortest bond (to Zn)", "isotope": "197Au", "quadrupole_coupling_size_MHz": 72.4, "highest_NQR_line_MHz": 37.8}, "Zn1": {"Vzz_1e21_V_per_m2": -2.18, "asymmetry": 0.91, "isotope": "67Zn", "quadrupole_coupling_size_MHz": 6.42, "highest_NQR_line_MHz": 1.72}, "Zn2": {"Vzz_1e21_V_per_m2": -2.83, "asymmetry": 0.18, "isotope": "67Zn", "quadrupole_coupling_size_MHz": 8.34, "highest_NQR_line_MHz": 2.49}}}, "ground_state": {"method": "r²SCAN", "program": "our DFT code", "energy_above_hull_meV_per_atom": 43, "magnetic_order": "none"}, "notes_on_the_results": {"notes": ["By Löwdin's projections in our DFT code, Au1's d orbitals hold 9.74 electrons, and dxy + dx²−y² − (dxz + dyz)/2 − dz² is −0.01, with z along the axis of Vzz; Au2's d orbitals hold 9.76 electrons, and dxy + dx²−y² − (dxz + dyz)/2 − dz² is 0.00, with z along the axis of Vzz. These counts move charge from anions to cations, so they compare only between sites with like neighbours, and to about 0.03 electron. A positive imbalance makes Vzz more positive, but uneven p orbitals, which aren't counted, often outweigh it.", "The gradient at Au1 and Au2 is less sure than the known error says. Those of linear gold(I) were 11 to 38% too small, and those of square-planar gold(III) up to 1.9 mm/s off, most of all where the measured one is near zero.", "The gradient at Ni is less sure than the known error says. In our repeats of gradients over 0.3 × 10²¹ V/m² that passed our other checks, our DFT code's and VASP's sizes differed by over a quarter at 17 of 48 sites of Ni, against 4% of the sites of most other elements.", "At Ni, Zn1 and Zn2, a coarser mesh of k-points may change the gradient by up to a quarter, or by 0.04 × 10²¹ V/m² where it is small.", "Where the asymmetry is near 1, Vzz's sign and axis say little."]}, "run_times": {"this_property": ["Our DFT code, r²SCAN single point with electric field gradients (9 atoms, 3,072 k-points): 82 s on 16 vCPUs (Intel Xeon).", "Our DFT code, r²SCAN single point with electric field gradients on a coarser k-mesh as a check (9 atoms, 1,600 k-points): 2.7 min on 4 vCPUs (Intel Xeon).", "Our DFT code, r²SCAN single point (9 atoms, 768 k-points): 31 s on 16 vCPUs (Intel Xeon).", "Together these used 41 vCPU-minutes."]}}